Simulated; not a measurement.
{"material": "amorphous Si₅₈Al₄₂ oxide", "family": "silicate, aluminate and oxynitride glasses", "design": {"Al": 42, "Mg": 0, "Sr": 0, "La": 0, "Y": 0, "Sc": 0, "Ta": 0, "Ti": 0, "nitrogen": 0}, "nominal_atomic_percent": {"Si": 20.79, "Al": 15.05, "O": 64.16}, "method": "A learned potential (a NEP fitted to r²SCAN) cooled 16 melts of about 399 atoms from 3780 K at 7 K/ps in LAMMPS. Anions were kept from pairing in the melts, and any percentage of N in the name is of the anions. The densities and neighbours are the potential's, at 300 K, over the 16 that stayed amorphous. The mean coordination counts the anions around a cation, which lie within 2.4 Å of Al and 2.1 Å of Si. The neighbours are counted in the same way. The rest are means over small cells, which the potential quenched faster. r²SCAN in the DFT code relaxed the atoms without spin, in a cell whose volume the potential had set, and HSE06 was run on the result. A gap lies between a cell's highest filled and lowest empty levels at Γ, so tail and defect states count. The formation energy is from the elements' crystals and O₂ and N₂ molecules, with no correction. The quench is many orders of magnitude faster than any real melt's, and the glass has no hydrogen or pores, so a deposited film may be denser or lighter. This composition may crystallise or unmix when it is really melted.", "check_against_measurements": {"summary": "This method's density was compared with 56 measurements on bulk silicate, aluminate and oxynitride glasses, of which 23 were new after the potential's last refit. It was 4% low on average and 11% low at worst, in the only glass with Ta, and a change between two glasses was off by 3.7% (root mean square). Only one glass had Ti, and every one with nitrogen also had Mg, Sr, Sc, Y or La. The number density is the same quantity over the known mean mass, so it has the same errors. No deposited film was compared, and nor was any gap, formation energy or coordination number.", "properties": {"density": {"bar": "met", "least_change_taken_as_resolved": "8%"}, "number density": {"bar": "met", "least_change_taken_as_resolved": "8%"}}}, "density_g_per_cm3": {"mean": 2.404, "standard_error": 0.009}, "atoms_per_nm3": {"mean": 71.789, "standard_error": 0.262}, "mean_coordination": {"mean": 4.095, "standard_error": 0.006}, "formation_energy_ev_per_atom": {"mean": -2.97, "standard_error": 0.004}, "r2scan_gap_ev": {"mean": 4.658, "standard_error": 0.108}, "hse06_gap_ev": {"mean": 5.762, "standard_error": 0.114}, "each_glass_density_g_per_cm3": [2.415, 2.369, 2.337, 2.437, 2.454, 2.437, 2.388, 2.391, 2.408, 2.407, 2.348, 2.42, 2.45, 2.385, 2.434, 2.379], "neighbours": {"Al": {"O": {"number": 4.225, "distance_angstrom": 1.805}}, "Si": {"O": {"number": 4.002, "distance_angstrom": 1.629}}}, "small_cells": {"asked": 6, "relaxed": 6, "with_hse06": 6, "whose_relaxation_ended_early": 0, "with_crystalline_order": 0}, "run_times": ["a learned potential's quench at 7 K/ps in LAMMPS, 4 melts to a run, 4 runs (399 atoms): 2,667 to 3,971 s each on 4 vCPUs (AMD EPYC).", "a learned potential's quench of 6 small cells in LAMMPS (81 atoms): 175 s on 4 vCPUs (AMD EPYC).", "r²SCAN relaxation, 6 runs (78 to 81 atoms): 19 to 34 s each on 16 vCPUs (AMD EPYC, Intel Xeon).", "r²SCAN single point, 6 runs (78 to 81 atoms): 5 to 8 s each on 16 vCPUs (AMD EPYC, Intel Xeon).", "HSE06 single point, 6 runs (78 to 81 atoms): 11 to 25 s each on 16 vCPUs (AMD EPYC, Intel Xeon)."]}